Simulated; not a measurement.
{"formula": "C12H14ClN5O2S", "space_group": "P-1", "property": "band gap", "method": {"name": "HSE06, without phonons or spin–orbit coupling, but for the values that name the coupling", "program": "dft", "known_error": "In our tests on crystals of molecules or rare-gas atoms, HSE06's gap was 2 to 4.6 eV narrower than our G₀W₀'s and 3.8 narrower than one measured band gap, though 0.3 above one edge of absorption."}, "notes": ["HSE06's band edges were sought on its k-mesh, at points where the ground state's bands lie at or near their edges, and where its own levels pointed to a narrower gap. So a place that symmetry doesn't fix is usually taken from those bands, and is only rough.", "Coordinates of k are in the reciprocal axes of the conventional cell."], "structure": {"cell": {"a": 7.198, "b": 8.826, "c": 11.398, "alpha": 89.1, "beta": 96.47, "gamma": 102.86}, "sites": [["C", "2i", 0.1134, 0.4777, 0.2926], ["C", "2i", 0.1674, 0.2299, 0.3834], ["C", "2i", 0.1947, 0.1194, 0.2136], ["C", "2i", 0.226, -0.0008, 0.1331], ["C", "2i", 0.2446, 0.0359, 0.8181], ["C", "2i", 0.2575, 0.9733, 0.9312], ["C", "2i", 0.3054, 0.5961, 0.3164], ["C", "2i", 0.2757, 0.9538, 0.7226], ["C", "2i", 0.304, 0.829, 0.9484], ["C", "2i", 0.3211, 0.8096, 0.7406], ["C", "2i", 0.3365, 0.7467, 0.8524], ["C", "2i", 0.4268, 0.5989, 0.2231], ["H", "2i", 0.0276, 0.4858, 0.3643], ["H", "2i", 0.0899, 0.3286, 0.0084], ["H", "2i", 0.0364, 0.4998, 0.2084], ["H", "2i", 0.1143, 0.8919, 0.1363], ["H", "2i", 0.1226, 0.9099, 0.4265], ["H", "2i", 0.2224, 0.3717, 0.9126], ["H", "2i", 0.2091, 0.1485, 0.8063], ["H", "2i", 0.2791, 0.7126, 0.3263], ["H", "2i", 0.3448, 1.0103, 0.4586], ["H", "2i", 0.2625, 0.0034, 0.6355], ["H", "2i", 0.3149, 0.7773, 0.0347], ["H", "2i", 0.3655, 0.9719, 0.162], ["H", "2i", 0.3846, 0.5692, 0.399], ["H", "2i", 0.374, 0.6352, 0.8661], ["O", "2i", 0.0887, 0.3567, 0.9258], ["O", "2i", 0.2213, 0.062, 0.0185], ["N", "2i", 0.1416, 0.3208, 0.2896], ["N", "2i", 0.1592, 0.2543, 0.1845], ["N", "2i", 0.1989, 0.0987, 0.3325], ["N", "2i", 0.2424, 0.9693, 0.3906], ["N", "2i", 0.5227, 0.6007, 0.1483], ["S", "2i", 0.1725, 0.2671, 0.5273], ["Cl", "2i", 0.357, 0.7063, 0.6187]], "relaxed_in": "r²SCAN+rVV10", "starting_structure": "a measured one from the Crystallography Open Database"}, "values": {"band_gap_eV": 4.47, "gap_type": "indirect, but nearly direct", "valence_top_at": "near k = (−0.34, 0.02, 0.16)", "conduction_bottom_at": "zone-boundary point k = (0.5, 0, −0.5)", "least_direct_gap_eV": 4.48, "least_direct_gap_at": "zone-boundary point k = (0.5, 0, −0.5)", "band_gap_with_spin_orbit_eV": 4.47}, "ground_state": {"method": "r²SCAN+rVV10", "program": "dft", "energy_above_hull_meV_per_atom": 296, "band_gap_eV": 3.65, "magnetic_order": "none"}, "notes_on_the_results": {"notes": ["At their nearest, the two edges' k-points lie 0.23 Å⁻¹ apart.", "Spin–orbit coupling doesn't change the gap in r²SCAN on this structure, and so is taken not to change HSE06's.", "The remaining notes are on the crystal's structure and ground state.", "Its volume ends 7% smaller than in the measured structure from which it began. The calculation leaves out thermal and zero-point expansion."]}, "run_times": {"this_property": ["HSE06 single point with band energies (70 atoms, 12 k-points, bands at 7 k-points): 40 s on 32 vCPUs (Intel Xeon).", "r²SCAN single point, 2 runs (70 atoms): 17 s (18 k-points) and 44 s (72 k-points) on 16 vCPUs (Intel Xeon).", "r²SCAN single point with band energies, 3 runs (70 atoms, 18 k-points): from 28 s (bands at 45 k-points) to 1.9 min (bands at 66 k-points) on 16 vCPUs (Intel Xeon), summing to 2.9 min.", "r²SCAN+SOC single point with band energies (70 atoms, 18 k-points, with a search for the band edges over many further k-points): 49 s on 16 vCPUs (Intel Xeon).", "Together these used 98 vCPU-minutes.", "Of these, the runs added for a study of the band edges with spin–orbit coupling (methods run: r²SCAN, r²SCAN+SOC) used 76 vCPU-minutes.", "A calculation may also rest on runs that weren't added for it."]}}